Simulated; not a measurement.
{"series": "the reactions of one O vacancy (at O145, a vacancy of O) in a stack of amorphous SiO₂ on β-Ga₂O₃(-201), by the reagent", "what_changes": "the reagent", "about": "These values are gathered from the members' own records, and the series may have further members that aren't given here. A pair of members is compared in the methods that have both. The methods disagree on it if two put it in opposite orders, each by more than any stated margin, and it's otherwise too close to tell if one is within that margin. Signs are counted likewise. A percentage is null where the mean size is within the margin. Agreement between methods doesn't show that they're right.", "quantities": [{"quantity": "the barrier from the start, in eV", "methods_and_checks": [{"for": ["H that leaves", "a proton that strips its H"], "about": "Plane-wave PAW DFT, with waves that fade out about a cutoff of 510 eV and end at 561, the one k-point (¼, ¼, ¼) and 0.01 eV of Gaussian smearing. A learned potential proposed each route, and r²SCAN and HSE06 each relaxed its ends and its elastic band, unless a member's note says otherwise. The other hybrids are single points on HSE06's path, and the other functionals on r²SCAN's. Each member has its own lowest route, so the partner atoms can differ, as well as what the series changes. A route has a start and an end. Each is this route's own local minimum, with the reactants or the products side by side, and their lowest form can lie well under it. Against 10 measured activation energies of H₂'s reaction with dangling bonds and of the H's loss, with zero-point terms, HSE06 was 0.35 eV off on average (16% of their size). That missed our marks, but beat predicting no change between like cases. The others' mean misses were: HISS 0.36 eV (17%), r²SCAN 0.39 eV (18%). At the Si and Ge of a channel, its barriers counted from H₂ in the gas were on average 0.33 eV too low (21%), and its energies to free an H atom 0.48 eV too high (18%). Some of the measured barriers count from H₂ dissolved in the oxide, which could move that first error by 0.1 eV (6%) either way. Those are all in Si, SiGe, SiC or SiO₂, and no other material's, passivant's or step's energy was checked. On amorphous SiO₂ on β-Ga₂O₃(-201): In HSE06 the clean stack has filled states on O up to 0.4 eV over the crystal's valence edge, which can take a hole from a defect."}, {"for": ["H₂"], "about": "Plane-wave PAW DFT, with waves that fade out about a cutoff of 510 eV and end at 561, the one k-point (¼, ¼, ¼) and 0.01 eV of Gaussian smearing. A learned potential proposed each route, and r²SCAN and HSE06 each relaxed its ends and its elastic band, unless a member's note says otherwise. The other hybrids are single points on HSE06's path, and the other functionals on r²SCAN's. Each member has its own lowest route, so the partner atoms can differ, as well as what the series changes. A route has a start and an end. Each is this route's own local minimum, with the reactants or the products side by side, and their lowest form can lie well under it. A site alone was relaxed once from the clean stack's structure, with no search for lower forms. Against 10 measured activation energies of H₂'s reaction with dangling bonds and of the H's loss, with zero-point terms, HSE06 was 0.35 eV off on average (16% of their size). That missed our marks, but beat predicting no change between like cases. The others' mean misses were: HISS 0.36 eV (17%), r²SCAN 0.39 eV (18%). At the Si and Ge of a channel, its barriers counted from H₂ in the gas were on average 0.33 eV too low (21%), and its energies to free an H atom 0.48 eV too high (18%). Some of the measured barriers count from H₂ dissolved in the oxide, which could move that first error by 0.1 eV (6%) either way. Those are all in Si, SiGe, SiC or SiO₂, and no other material's, passivant's or step's energy was checked. On amorphous SiO₂ on β-Ga₂O₃(-201): In HSE06 the clean stack has filled states on O up to 0.4 eV over the crystal's valence edge, which can take a hole from a defect."}], "members": [{"member": "H that leaves", "note": "The step is H in the O vacancy → the vacancy + H on a nearby anion, in a cell of charge +1. The two paths differ in whether Ga57–Ga58 changes, so some of the functionals' spread may come from that.", "HSE06": 1.71, "HISS": 1.84, "r²SCAN": 1.69}, {"member": "H₂", "note": "The step is the O vacancy + H₂ → 2 H on its cations.", "HSE06": 1.84, "HISS": 1.94, "r²SCAN": 1.75, "r²SCAN+rVV10": 1.73, "RPBE": 1.79}, {"member": "a proton that strips its H", "note": "The step is H in the O vacancy + H on a nearby anion → the vacancy + H₂, in a cell of charge +2.", "HSE06": 2.45, "HISS": 2.66, "r²SCAN": 2.32}], "agreement": {"margin": 0.05, "all methods": {"on_each_member's_sign": {"agree": 3, "disagree": 0}, "on_each_pair's_order": {"agree": 3, "disagree": 0}}, "HISS against HSE06": {"on_each_member's_sign": {"agree": 3, "disagree": 0}, "on_each_pair's_order": {"agree": 3, "disagree": 0}, "mean_difference": 0.147, "mean_absolute_difference_as_percent_of_the_mean_size": 7.3, "mean_absolute_difference_in_changes_between_members_as_percent_of_their_mean_size": 14.9}, "r²SCAN against HSE06": {"on_each_member's_sign": {"agree": 3, "disagree": 0}, "on_each_pair's_order": {"agree": 3, "disagree": 0}, "mean_difference": -0.08, "mean_absolute_difference_as_percent_of_the_mean_size": 4.0, "mean_absolute_difference_in_changes_between_members_as_percent_of_their_mean_size": 14.9}}}, {"quantity": "the reverse barrier, in eV", "methods_and_checks": [{"for": ["H that leaves", "a proton that strips its H"], "about": "Plane-wave PAW DFT, with waves that fade out about a cutoff of 510 eV and end at 561, the one k-point (¼, ¼, ¼) and 0.01 eV of Gaussian smearing. A learned potential proposed each route, and r²SCAN and HSE06 each relaxed its ends and its elastic band, unless a member's note says otherwise. The other hybrids are single points on HSE06's path, and the other functionals on r²SCAN's. Each member has its own lowest route, so the partner atoms can differ, as well as what the series changes. A route has a start and an end. Each is this route's own local minimum, with the reactants or the products side by side, and their lowest form can lie well under it. Against 10 measured activation energies of H₂'s reaction with dangling bonds and of the H's loss, with zero-point terms, HSE06 was 0.35 eV off on average (16% of their size). That missed our marks, but beat predicting no change between like cases. The others' mean misses were: HISS 0.36 eV (17%), r²SCAN 0.39 eV (18%). At the Si and Ge of a channel, its barriers counted from H₂ in the gas were on average 0.33 eV too low (21%), and its energies to free an H atom 0.48 eV too high (18%). Some of the measured barriers count from H₂ dissolved in the oxide, which could move that first error by 0.1 eV (6%) either way. Those are all in Si, SiGe, SiC or SiO₂, and no other material's, passivant's or step's energy was checked. On amorphous SiO₂ on β-Ga₂O₃(-201): In HSE06 the clean stack has filled states on O up to 0.4 eV over the crystal's valence edge, which can take a hole from a defect."}, {"for": ["H₂"], "about": "Plane-wave PAW DFT, with waves that fade out about a cutoff of 510 eV and end at 561, the one k-point (¼, ¼, ¼) and 0.01 eV of Gaussian smearing. A learned potential proposed each route, and r²SCAN and HSE06 each relaxed its ends and its elastic band, unless a member's note says otherwise. The other hybrids are single points on HSE06's path, and the other functionals on r²SCAN's. Each member has its own lowest route, so the partner atoms can differ, as well as what the series changes. A route has a start and an end. Each is this route's own local minimum, with the reactants or the products side by side, and their lowest form can lie well under it. A site alone was relaxed once from the clean stack's structure, with no search for lower forms. Against 10 measured activation energies of H₂'s reaction with dangling bonds and of the H's loss, with zero-point terms, HSE06 was 0.35 eV off on average (16% of their size). That missed our marks, but beat predicting no change between like cases. The others' mean misses were: HISS 0.36 eV (17%), r²SCAN 0.39 eV (18%). At the Si and Ge of a channel, its barriers counted from H₂ in the gas were on average 0.33 eV too low (21%), and its energies to free an H atom 0.48 eV too high (18%). Some of the measured barriers count from H₂ dissolved in the oxide, which could move that first error by 0.1 eV (6%) either way. Those are all in Si, SiGe, SiC or SiO₂, and no other material's, passivant's or step's energy was checked. On amorphous SiO₂ on β-Ga₂O₃(-201): In HSE06 the clean stack has filled states on O up to 0.4 eV over the crystal's valence edge, which can take a hole from a defect."}], "members": [{"member": "H that leaves", "note": "The step is H in the O vacancy → the vacancy + H on a nearby anion, in a cell of charge +1. The two paths differ in whether Ga57–Ga58 changes, so some of the functionals' spread may come from that.", "HSE06": 2.52, "HISS": 2.6, "r²SCAN": 2.4}, {"member": "H₂", "note": "The step is the O vacancy + H₂ → 2 H on its cations.", "HSE06": 2.04, "HISS": 2.35, "r²SCAN": 1.93, "r²SCAN+rVV10": 1.9, "RPBE": 1.49}, {"member": "a proton that strips its H", "note": "The step is H in the O vacancy + H on a nearby anion → the vacancy + H₂, in a cell of charge +2.", "HSE06": 0.1, "HISS": 0.16, "r²SCAN": 0.06}], "agreement": {"margin": 0.05, "all methods": {"on_each_member's_sign": {"agree": 3, "disagree": 0}, "on_each_pair's_order": {"agree": 3, "disagree": 0}}, "HISS against HSE06": {"on_each_member's_sign": {"agree": 3, "disagree": 0}, "on_each_pair's_order": {"agree": 3, "disagree": 0}, "mean_difference": 0.15, "mean_absolute_difference_as_percent_of_the_mean_size": 9.7, "mean_absolute_difference_in_changes_between_members_as_percent_of_their_mean_size": 10.3}, "r²SCAN against HSE06": {"on_each_member's_sign": {"agree": 3, "disagree": 0}, "on_each_pair's_order": {"agree": 3, "disagree": 0}, "mean_difference": -0.09, "mean_absolute_difference_as_percent_of_the_mean_size": 5.8, "mean_absolute_difference_in_changes_between_members_as_percent_of_their_mean_size": 3.3}}}, {"quantity": "the reaction energy, in eV", "methods_and_checks": [{"for": ["H that leaves", "a proton that strips its H"], "about": "Plane-wave PAW DFT, with waves that fade out about a cutoff of 510 eV and end at 561, the one k-point (¼, ¼, ¼) and 0.01 eV of Gaussian smearing. A learned potential proposed each route, and r²SCAN and HSE06 each relaxed its ends and its elastic band, unless a member's note says otherwise. The other hybrids are single points on HSE06's path, and the other functionals on r²SCAN's. Each member has its own lowest route, so the partner atoms can differ, as well as what the series changes. A route has a start and an end. Each is this route's own local minimum, with the reactants or the products side by side, and their lowest form can lie well under it. Against 10 measured activation energies of H₂'s reaction with dangling bonds and of the H's loss, with zero-point terms, HSE06 was 0.35 eV off on average (16% of their size). That missed our marks, but beat predicting no change between like cases. The others' mean misses were: HISS 0.36 eV (17%), r²SCAN 0.39 eV (18%). At the Si and Ge of a channel, its barriers counted from H₂ in the gas were on average 0.33 eV too low (21%), and its energies to free an H atom 0.48 eV too high (18%). Some of the measured barriers count from H₂ dissolved in the oxide, which could move that first error by 0.1 eV (6%) either way. Those are all in Si, SiGe, SiC or SiO₂, and no other material's, passivant's or step's energy was checked. On amorphous SiO₂ on β-Ga₂O₃(-201): In HSE06 the clean stack has filled states on O up to 0.4 eV over the crystal's valence edge, which can take a hole from a defect."}, {"for": ["H₂"], "about": "Plane-wave PAW DFT, with waves that fade out about a cutoff of 510 eV and end at 561, the one k-point (¼, ¼, ¼) and 0.01 eV of Gaussian smearing. A learned potential proposed each route, and r²SCAN and HSE06 each relaxed its ends and its elastic band, unless a member's note says otherwise. The other hybrids are single points on HSE06's path, and the other functionals on r²SCAN's. Each member has its own lowest route, so the partner atoms can differ, as well as what the series changes. A route has a start and an end. Each is this route's own local minimum, with the reactants or the products side by side, and their lowest form can lie well under it. A site alone was relaxed once from the clean stack's structure, with no search for lower forms. Against 10 measured activation energies of H₂'s reaction with dangling bonds and of the H's loss, with zero-point terms, HSE06 was 0.35 eV off on average (16% of their size). That missed our marks, but beat predicting no change between like cases. The others' mean misses were: HISS 0.36 eV (17%), r²SCAN 0.39 eV (18%). At the Si and Ge of a channel, its barriers counted from H₂ in the gas were on average 0.33 eV too low (21%), and its energies to free an H atom 0.48 eV too high (18%). Some of the measured barriers count from H₂ dissolved in the oxide, which could move that first error by 0.1 eV (6%) either way. Those are all in Si, SiGe, SiC or SiO₂, and no other material's, passivant's or step's energy was checked. On amorphous SiO₂ on β-Ga₂O₃(-201): In HSE06 the clean stack has filled states on O up to 0.4 eV over the crystal's valence edge, which can take a hole from a defect."}], "members": [{"member": "H that leaves", "note": "The step is H in the O vacancy → the vacancy + H on a nearby anion, in a cell of charge +1. The two paths differ in whether Ga57–Ga58 changes, so some of the functionals' spread may come from that.", "HSE06": -0.81, "HISS": -0.75, "r²SCAN": -0.72}, {"member": "H₂", "note": "The step is the O vacancy + H₂ → 2 H on its cations.", "HSE06": -0.2, "HISS": -0.41, "r²SCAN": -0.19, "r²SCAN+rVV10": -0.16, "RPBE": 0.3}, {"member": "a proton that strips its H", "note": "The step is H in the O vacancy + H on a nearby anion → the vacancy + H₂, in a cell of charge +2.", "HSE06": 2.35, "HISS": 2.5, "r²SCAN": 2.26}], "agreement": {"margin": 0.05, "all methods": {"on_each_member's_sign": {"agree": 2, "disagree": 1}, "on_each_pair's_order": {"agree": 3, "disagree": 0}}, "HISS against HSE06": {"on_each_member's_sign": {"agree": 3, "disagree": 0}, "on_each_pair's_order": {"agree": 3, "disagree": 0}, "mean_difference": 0.0, "mean_absolute_difference_as_percent_of_the_mean_size": 12.5, "mean_absolute_difference_in_changes_between_members_as_percent_of_their_mean_size": 11.4}, "r²SCAN against HSE06": {"on_each_member's_sign": {"agree": 3, "disagree": 0}, "on_each_pair's_order": {"agree": 3, "disagree": 0}, "mean_difference": 0.00333, "mean_absolute_difference_as_percent_of_the_mean_size": 5.7, "mean_absolute_difference_in_changes_between_members_as_percent_of_their_mean_size": 5.7}}}]}